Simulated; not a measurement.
{"formula": "SrCrTeO6", "space_group": "P312", "property": "a calculation that gave no result", "of": {"calculation": "the phonons' Boltzmann equation", "settings": {"functional": "r2SCAN", "temperature": 300, "grain": 100}}, "method": {"name": "the phonons' Boltzmann equation, for the crystal as relaxed in r²SCAN", "program": "dft"}, "notes": ["The remaining notes are on the crystal's structure and ground state.", "r²SCAN can choose the wrong magnetic order, or give one to a crystal that really has none."], "caution": "Some of these results are doubtful; see the notes after them.", "structure": {"cell": {"a": 5.118, "c": 5.395}, "sites": [["Sr", "1a", 0, 0, 0], ["Cr", "1d", "1/3", "2/3", 0.5], ["Te", "1f", "2/3", "1/3", 0.5], ["O", "6l", 0.002, 0.3846, 0.7002]], "relaxed_in": "r²SCAN", "starting_structure": "a calculated one, made by putting other elements into a structure from the Materials Project or the Crystallography Open Database and relaxing it with the learned potential PET-OMat"}, "ground_state": {"method": "r²SCAN", "program": "dft", "energy_above_hull_meV_per_atom": 13, "magnetic_order": "antiferromagnetic"}, "notes_on_the_results": {"notes": ["The conductivity isn't settled, since the fitted force constants miss the cubic forces by 32.9%, where the limit is 25%. That is a failure of the fit, which in a magnet or a metal can come of the electrons changing their state as the atoms move.", "The remaining notes are on the crystal's structure and ground state.", "In its magnetic order, a distortion strains the crystal by up to 1.2% and shifts atoms by up to 0.08 Å, which is averaged out in the structure that is given.", "Without a U, the gap in r²SCAN of a compound with moments on an open d shell can be several times too narrow."]}, "run_times": {"this_calculation": ["Drawing of randomly displaced supercells: 3 s on 4 vCPUs (AMD EPYC).", "r²SCAN single point, 44 runs (spin-polarised): from 62 s (108 atoms, 4 k-points) to 14 min (180 atoms, 6 k-points) on 16 vCPUs, summing to 3.1 h.", "PBEsol+U single point, 2 runs (36 atoms, 18 k-points, spin-polarised): 24 to 42 s each on 4 vCPUs.", "PBEsol+U single point (36 atoms, 98 k-points, spin-polarised): 61 s on 16 vCPUs (Intel Xeon).", "PBEsol+U search for the lowest filling of the orbitals (36 atoms, 9 k-points, spin-polarised, light settings): 1.9 min on 16 vCPUs (AMD EPYC).", "PBEsol+U relaxation (36 atoms, 18 k-points, spin-polarised, 8 steps): 29 s on 16 vCPUs (AMD EPYC).", "PBEsol+U single point with band energies (36 atoms, 98 k-points, bands at 43 k-points, spin-polarised): 1.7 min on 16 vCPUs (Intel Xeon).", "PBEsol+U single point with band energies, 2 runs (36 atoms, 98 k-points, spin-polarised): 5 s (bands at 17 k-points) and 5 s (bands at 41 k-points) on one H100 GPU.", "PBEsol+U DFPT permittivity and Born charges with their ground state (36 atoms, 63 k-points, 128-point k-mesh for the field's response in a reduced basis, spin-polarised): 12 min on 32 vCPUs (AMD EPYC).", "phono3py, harmonic phonons, after a fit of force constants to given forces (9 atoms, 1,089 q-points): 52 s on 16 vCPUs (AMD EPYC).", "Together these used 57 vCPU-hours and 10 s of an H100."]}}